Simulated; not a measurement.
{"formula": "Cu2CdSiSe4", "space_group": "Pmn2_1", "property": "electric field gradients and quadrupole couplings", "method": {"name": "r²SCAN", "program": "dft", "known_error": "In our tests on 74 crystals, 83 quadrupole couplings of various elements lay typically 10% from the measured ones, and within 25% four times in five, though small ones can be far off."}, "notes": ["The gradients are for atoms at rest. Vzz is the tensor's principal value of largest size. A coupling is the size of eQVzz/h, for the isotope's tabulated quadrupole moment Q (Stone, IAEA, INDC(NDS)-0833, 2021). A site's number counts its element's sites in the structure's order.", "The remaining notes are on the crystal's structure and ground state.", "r²SCAN puts Cu's and Ag's filled d levels too high, so such a compound's gap is typically 0.6 to 1.1 eV too narrow, and can close."], "caution": "Some of these results are doubtful; see the notes after them.", "values": {"sites": {"Cu": {"Vzz_1e21_V_per_m2": 1.39, "asymmetry": 0.85, "Vzz_axis": "at 38° to its shortest bond (to Se)", "isotope": "63Cu", "quadrupole_coupling_size_MHz": 7.37, "highest_NQR_line_MHz": 4.11}, "Cd": {"Vzz_1e21_V_per_m2": 2.35, "asymmetry": 0.26}, "Si": {"Vzz_1e21_V_per_m2": 0.2, "asymmetry": 0.67}, "Se1": {"Vzz_1e21_V_per_m2": 24.2, "asymmetry": 0.25}, "Se2": {"Vzz_1e21_V_per_m2": 22.4, "asymmetry": 0.45}, "Se3": {"Vzz_1e21_V_per_m2": 21.6, "asymmetry": 0.33}}}, "structure": {"cell": {"a": 8.015, "b": 6.81, "c": 6.569}, "sites": [["Cu", "4b", 0.2522, 0.1757, 0], ["Cd", "2a", 0, 0.6513, 0.0053], ["Si", "2a", 0, 0.3217, 0.5074], ["Se", "2a", 0, 0.2924, 0.1577], ["Se", "2a", 0, 0.6473, 0.6004], ["Se", "4b", 0.2277, 0.1571, 0.635]], "relaxed_in": "r²SCAN", "starting_structure": "a calculated one from the Materials Project"}, "ground_state": {"method": "r²SCAN", "program": "dft", "energy_above_hull_meV_per_atom": 0, "magnetic_order": "none"}, "notes_on_the_results": {"notes": ["By Löwdin's projections, Cu's d orbitals hold 9.85 electrons, and dxy + dx²−y² − (dxz + dyz)/2 − dz² is +0.01, with z along the axis of Vzz. These counts move charge from anions to cations, so they compare only between sites with like neighbours, and to about 0.03 electron. A positive imbalance makes Vzz more positive, but uneven p orbitals, which aren't counted, often outweigh it.", "Where the asymmetry is near 1, Vzz's sign and axis say little."]}, "run_times": {"this_property": ["r²SCAN single point with electric field gradients (16 atoms, 120 k-points): 31 s on 4 vCPUs (AMD EPYC).", "r²SCAN single point (16 atoms, 120 k-points): 74 s on 4 vCPUs (Intel Xeon).", "Together these used 7.0 vCPU-minutes."]}}